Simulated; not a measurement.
{"formula": "Hf4AuC2", "space_group": "Cmcm", "property": "electric field gradients and quadrupole couplings", "method": {"name": "r²SCAN", "program": "dft", "known_error": "These runs use's own PAW data, which differ from the ground state's."}, "notes": ["The gradients are for atoms at rest. Vzz is the tensor's principal value of largest size. A coupling is the size of eQVzz/h, for the isotope's tabulated quadrupole moment Q (Stone, IAEA, INDC(NDS)-0833, 2021). A site's number counts its element's sites in the structure's order.", "Spin–orbit coupling is left out, which can move the gradients at and beside Hf and Au. In our tests it moved some heavy elements' by next to nothing, and Bi's in Bi₂Se₃ by over half."], "caution": "Some of these results are doubtful; see the notes after them.", "values": {"sites": {"Hf1": {"Vzz_1e21_V_per_m2": 29.5, "asymmetry": 0.15, "isotope": "177Hf", "quadrupole_coupling_size_MHz": 2405, "highest_NQR_line_MHz": 514}, "Hf2": {"Vzz_1e21_V_per_m2": 13.0, "asymmetry": 0.9, "isotope": "177Hf", "quadrupole_coupling_size_MHz": 1056, "highest_NQR_line_MHz": 207}, "Hf3": {"Vzz_1e21_V_per_m2": 5.93, "asymmetry": 0.82, "isotope": "177Hf", "quadrupole_coupling_size_MHz": 483, "highest_NQR_line_MHz": 96.1}, "Au": {"Vzz_1e21_V_per_m2": 30.0, "asymmetry": 0.71, "Vzz_axis": "along a", "isotope": "197Au", "quadrupole_coupling_size_MHz": 397, "highest_NQR_line_MHz": 214}, "C": {"Vzz_1e21_V_per_m2": -0.15, "asymmetry": 0.58}}}, "structure": {"cell": {"a": 3.358, "b": 11.298, "c": 11.875}, "sites": [["Hf", "4a", 0, 0, 0], ["Hf", "4c", 0, 0.4203, 0.25], ["Hf", "8f", 0, 0.2619, 0.6066], ["Au", "4c", 0, 0.1096, 0.25], ["C", "8f", 0, 0.3643, 0.058]], "relaxed_in": "r²SCAN", "starting_structure": "a calculated one from the Alexandria database"}, "ground_state": {"method": "r²SCAN", "program": "dft", "energy_above_hull_meV_per_atom": 41, "magnetic_order": "none"}, "notes_on_the_results": {"notes": ["By Löwdin's projections in the DFT code, Au's d orbitals hold 9.41 electrons, and dxy + dx²−y² − (dxz + dyz)/2 − dz² is −0.02, with z along the axis of Vzz. These counts move charge from anions to cations, so they compare only between sites with like neighbours, and to about 0.03 electron. A positive imbalance makes Vzz more positive, but uneven p orbitals, which aren't counted, often outweigh it.", "The gradient at Au is less sure than the known error says. Those of linear gold(I) were 11 to 38% too small, and those of square-planar gold(III) up to 1.9 mm/s off, most of all where the measured one is near zero.", "At Hf1, Hf2, Hf3 and C, a coarser mesh of k-points may change the gradient by up to a quarter, or by 0.04 × 10²¹ V/m² where it is small.", "Where the asymmetry is near 1, Vzz's sign and axis say little."]}, "run_times": {"this_property": ["r²SCAN single point with electric field gradients (14 atoms, 882 k-points): 2.2 min on 4 vCPUs (Intel Xeon).", "r²SCAN single point with electric field gradients on a coarser k-mesh as a check (14 atoms, 450 k-points): 32 s on 4 vCPUs (AMD EPYC).", "r²SCAN single point (14 atoms, 450 k-points): 31 s on 16 vCPUs (Intel Xeon).", "Together these used 19 vCPU-minutes."]}}